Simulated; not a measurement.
{"material": "amorphous Al₀.₆Si₀.₄O₁.₇ on monolayer MoTe₂", "family": "amorphous insulators on monolayer channels", "design": {"channel": "MoTe2", "host": "Al", "guest": "Si", "share": 0.4, "nitrogen": 0}, "what": "one periodic stack of amorphous Al₀.₆Si₀.₄O₁.₇ and monolayer MoTe₂, with two interfaces", "formula": "Al36Mo12H8O106Si24Te24", "method": "A stack is periodic, with one perfect trigonal prismatic sheet of 12 formula units between the two faces of a film of the insulator. The film was melted and quenched alone by the learned potential PET-MAD, with every mass set to 25 u, and four hydrogens on each face, which extra anions balance (two H₂O in an oxide). Restraints kept it within 21 Å, the anions apart, and each hydrogen on an anion near its face. That potential, with D3's dispersion, laid the sheet on the film and set the stack's height. Then r²SCAN+rVV10 relaxed its atoms for up to about eight steps at Γ, and r²SCAN at one other k-point lined up the sheet and the film's middle by the potentials at their atoms. The insulator's edges are medians over 6 cells of the glass alone, which PET-MAD quenched and r²SCAN relaxed. They are from PBE0 with 1/ε∞ of exact exchange, in one snapshot of PET-MAD's zero-point and 300 K vibrations. The sheet is cut from the 2H crystal, as r²SCAN+rVV10 relaxes that. Its edges are the free sheet's in HSE06, each moved as spin–orbit coupling moves r²SCAN's. The code is our DFT code, but for the crystal, the spin–orbit shifts and the glass's ε∞, which are VASP's.", "check_against_measurements": {"summary": "This method failed its check, against 20 barriers for holes by photoemission on MoS₂ and WS₂ of one or more layers. A change of insulator was 1.31 eV off (root mean square), where 0.5 was allowed and predicting no change gives 1.28. The values were 1.0 eV off, and the worst, one each of TiO₂ and ZnO, 2.5 eV. Three changes of channel on silica were 0.95 eV off, against 0.57. Six conduction edges by internal photoemission were from 0.4 eV too low to 1.4 eV too high. These figures are from before hydrogen was tethered to the anions in the melt. The channel's gap, which the barrier for electrons subtracts, is unchecked, as are the density, the permittivity and the bonds.", "properties": {}}, "caveats": ["The barriers rest on the dipoles of the film's faces, which the potential and the assumed amount of hydrogen set, and the standard errors leave that out. The potential feels no long-range field, and nothing keeps a film unpolarised. So a stack's barriers are for the film's middle, between faces whose own can differ by 2 eV. An insulator that is grown on a sheet may meet it quite differently, and its screening of the sheet's gap isn't included.", "A stack has a gap if r²SCAN gives it over 0.3 eV at its one k-point. The others are averaged in, and the mean is unsound if they are the majority.", "By our own rule, a cell is partly crystallised if its cations' strongest Bragg peak is over half a perfect crystal's. Glassy ones have 0.15 to 0.4 of it, and some lie between.", "The hybrid's gaps of these glasses can miss those of real films by about 2 eV either way. Silica's is 9.9 eV against a measured 8.9 (Afanas'ev and Stesmans, 2000).", "The quick quench leaves defects in some films, such as molecules of water, or silicon with under four anions."], "this_stack": {"electron_barrier_ev": 2.562, "hole_barrier_ev": 4.205, "r2scan_gap_at_one_k_point_ev": 1.517}, "mean_of_all_stacks": {"electron_barrier_ev": 1.752, "hole_barrier_ev": 5.015, "percent_with_a_gap": 100.0}, "partly_crystallised": false, "strongest_bragg_peak_of_the_cations": 0.165, "closest_pair_across_without_hydrogen": {"atoms": "Te–Al", "angstrom": 2.92}, "hydrogens_on_no_anion": 0, "oxygens_with_two_or_more_hydrogens": 0, "silicons_with_under_four_anions": 0, "quench_ps": 14.1, "structure_from_learned_potential": {"lattice_angstrom": [[12.271, 0.0, 0.0], [-6.135, 10.627, 0.0], [0.0, 0.0, 28.201]], "sites_fractional": [["Mo", 0.175, 0.6941, 0.0547], ["Te", 0.8418, 0.3584, 0.9915], ["Te", 0.8406, 0.361, 0.1188], ["Mo", 0.3407, 0.0263, 0.0551], ["Te", 0.0087, 0.6948, 0.9907], ["Te", 0.0086, 0.6939, 0.118], ["Mo", 0.1741, 0.1931, 0.0556], ["Te", 0.8418, 0.8621, 0.9912], ["Te", 0.84, 0.8574, 0.1191], ["Mo", 0.3412, 0.5292, 0.0549], ["Te", 0.0047, 0.1925, 0.9942], ["Te", 0.0082, 0.193, 0.1198], ["Mo", 0.5076, 0.8603, 0.0553], ["Te", 0.1729, 0.5258, 0.9912], ["Te", 0.1764, 0.5292, 0.1191], ["Mo", 0.508, 0.3599, 0.0528], ["Te", 0.1742, 0.0271, 0.9916], ["Te", 0.1747, 0.0264, 0.119], ["Mo", 0.6746, 0.6939, 0.0539], ["Te", 0.3385, 0.3619, 0.9918], ["Te", 0.3433, 0.3619, 0.1176], ["Mo", 0.8392, 0.0252, 0.0567], ["Te", 0.5074, 0.6944, 0.9907], ["Te", 0.5088, 0.6937, 0.1186], ["Mo", 0.6747, 0.193, 0.0554], ["Te", 0.3417, 0.8603, 0.9911], ["Te", 0.3408, 0.8605, 0.1191], ["Mo", 0.8422, 0.5272, 0.0537], ["Te", 0.5087, 0.1908, 0.991], ["Te", 0.5073, 0.1955, 0.1174], ["Mo", 0.0075, 0.8604, 0.055], ["Te", 0.6761, 0.5276, 0.9896], ["Te", 0.6739, 0.5254, 0.116], ["Mo", 0.0085, 0.3614, 0.0564], ["Te", 0.675, 0.0262, 0.9918], ["Te", 0.6724, 0.0261, 0.1198], ["O", 0.3798, 0.098, 0.4748], ["O", 0.7162, 0.1573, 0.6911], ["O", 0.7407, 0.95, 0.6971], ["O", 0.9281, 0.358, 0.6341], ["O", 0.838, 0.5092, 0.3036], ["Si", 0.47, 0.3765, 0.4295], ["O", 0.6791, 0.3019, 0.3468], ["Al", 0.4324, 0.8587, 0.7263], ["Si", 0.2203, 0.1842, 0.7258], ["O", 0.0796, 0.0627, 0.7275], ["Al", 0.3303, 0.7119, 0.3776], ["Al", 0.7119, 0.4533, 0.26], ["O", 0.9368, 0.6192, 0.6496], ["O", 0.4714, 0.3465, 0.796], ["Al", 0.3859, 0.0897, 0.4155], ["O", 0.7877, 0.6533, 0.4536], ["O", 0.7889, 0.434, 0.5058], ["O", 0.4241, 0.2468, 0.3949], ["O", 0.9543, 0.0248, 0.5536], ["O", 0.7141, 0.9889, 0.5466], ["O", 0.4298, 0.522, 0.7654], ["O", 0.2666, 0.6315, 0.316], ["Al", 0.0945, 0.803, 0.4901], ["O", 0.8918, 0.9458, 0.3273], ["Si", 0.756, 0.4908, 0.7321], ["O", 0.4781, 0.2826, 0.643], ["O", 0.4062, 0.5051, 0.2739], ["Al", 0.6374, 0.1979, 0.298], ["Al", 0.6251, 0.321, 0.5116], ["Si", 0.0318, 0.8959, 0.8353], ["O", 0.4517, 0.9497, 0.5147], ["O", 0.5736, 0.4671, 0.3871], ["Al", 0.914, 0.1885, 0.7761], ["Al", 0.9418, 0.6459, 0.2664], ["O", 0.1268, 0.2139, 0.9009], ["O", 0.1519, 0.8674, 0.4358], ["Al", 0.7806, 0.6943, 0.7972], ["O", 0.3163, 0.1272, 0.7311], ["Al", 0.2244, 0.2804, 0.62], ["O", 0.8375, 0.5497, 0.218], ["O", 0.5749, 0.4271, 0.2992], ["O", 0.2384, 0.2587, 0.678], ["O", 0.6208, 0.7599, 0.6065], ["Al", 0.8803, 0.2142, 0.6684], ["O", 0.3373, 0.4121, 0.8489], ["O", 0.6972, 0.3881, 0.7767], ["O", 0.9582, 0.8271, 0.5015], ["O", 0.8256, 0.5149, 0.4023], ["O", 0.341, 0.9232, 0.7422], ["O", 0.5938, 0.2998, 0.8577], ["O", 0.9315, 0.3586, 0.3657], ["O", 0.5881, 0.5303, 0.6194], ["Al", 0.1185, 0.5658, 0.4997], ["Al", 0.5323, 0.1489, 0.834], ["Al", 0.5311, 0.8811, 0.2883], ["O", 0.6814, 0.9003, 0.2835], ["Si", 0.4896, 0.4473, 0.258], ["O", 0.5304, 0.3132, 0.5561], ["O", 0.6224, 0.541, 0.2276], ["Al", 0.4112, 0.0125, 0.3279], ["O", 0.6853, 0.2069, 0.5115], ["O", 0.3249, 0.892, 0.288], ["Si", 0.9003, 0.8166, 0.328], ["O", 0.2789, 0.9996, 0.3667], ["O", 0.4489, 0.758, 0.2488], ["O", 0.8017, 0.0196, 0.7923], ["O", 0.6502, 0.7407, 0.7739], ["Si", 0.6077, 0.4186, 0.6414], ["O", 0.5626, 0.3735, 0.4673], ["Al", 0.862, 0.3326, 0.5113], ["Si", 0.7836, 0.9862, 0.3215], ["Al", 0.8609, 0.5526, 0.4643], ["O", 0.3956, 0.0801, 0.5818], ["O", 0.8323, 0.8981, 0.4434], ["O", 0.9851, 0.828, 0.6009], ["O", 0.0275, 0.024, 0.8439], ["O", 0.8787, 0.857, 0.7557], ["O", 0.3852, 0.0626, 0.2146], ["O", 0.3628, 0.2172, 0.9015], ["Al", 0.625, 0.8052, 0.5492], ["O", 0.0116, 0.4612, 0.5435], ["Al", 0.8386, 0.4256, 0.3562], ["O", 0.7792, 0.2116, 0.785], ["Al", 0.5494, 0.9394, 0.4002], ["O", 0.7796, 0.7095, 0.3559], ["O", 0.869, 0.1129, 0.6228], ["Al", 0.5398, 0.3213, 0.3484], ["Si", 0.3927, 0.8015, 0.4932], ["Al", 0.463, 0.2029, 0.2428], ["O", 0.4938, 0.049, 0.3869], ["O", 0.3356, 0.5822, 0.3979], ["O", 0.0317, 0.8385, 0.3532], ["O", 0.5868, 0.9708, 0.7532], ["O", 0.7101, 0.9684, 0.3731], ["Si", 0.9319, 0.7488, 0.6487], ["O", 0.4063, 0.8151, 0.4339], ["Si", 0.3811, 0.0618, 0.7587], ["O", 0.1446, 0.3481, 0.5998], ["Al", 0.7631, 0.8962, 0.7514], ["O", 0.0096, 0.2293, 0.825], ["Al", 0.6779, 0.0506, 0.8035], ["Al", 0.3414, 0.0134, 0.5273], ["Si", 0.6419, 0.6714, 0.6424], ["Si", 0.3692, 0.3939, 0.7949], ["O", 0.2902, 0.2209, 0.5828], ["O", 0.8379, 0.1351, 0.3063], ["O", 0.4215, 0.3164, 0.2306], ["Al", 0.7321, 0.5911, 0.3954], ["O", 0.4661, 0.1775, 0.3073], ["O", 0.9066, 0.166, 0.4214], ["Si", 0.1573, 0.8607, 0.3802], ["O", 0.901, 0.7603, 0.2759], ["O", 0.4268, 0.7229, 0.7439], ["Si", 0.5139, 0.6594, 0.743], ["Si", 0.0099, 0.137, 0.8648], ["O", 0.4708, 0.8337, 0.3493], ["O", 0.129, 0.3596, 0.4082], ["O", 0.0946, 0.9004, 0.7833], ["O", 0.8799, 0.0746, 0.8969], ["Si", 0.8646, 0.0821, 0.5676], ["O", 0.9485, 0.3823, 0.4573], ["O", 0.0192, 0.6366, 0.481], ["Si", 0.6105, 0.406, 0.8188], ["Si", 0.6435, 0.0008, 0.6965], ["Al", 0.2137, 0.7378, 0.2995], ["O", 0.7189, 0.7619, 0.5188], ["O", 0.7887, 0.7237, 0.6568], ["Al", 0.7056, 0.2561, 0.742], ["O", 0.2433, 0.7313, 0.5064], ["O", 0.0244, 0.8392, 0.691], ["Si", 0.0222, 0.9133, 0.737], ["Al", 0.8646, 0.4577, 0.6473], ["O", 0.2463, 0.2789, 0.77], ["Al", 0.7942, 0.0113, 0.428], ["O", 0.5625, 0.0387, 0.2958], ["O", 0.1968, 0.7536, 0.3645], ["Al", 0.017, 0.3556, 0.5839], ["O", 0.5605, 0.6551, 0.6901], ["O", 0.1725, 0.9251, 0.5325], ["O", 0.3645, 0.0619, 0.8192], ["O", 0.9064, 0.2245, 0.5437], ["O", 0.5923, 0.0555, 0.8503], ["O", 0.9615, 0.2309, 0.7192], ["Al", 0.3711, 0.6225, 0.2785], ["O", 0.4874, 0.764, 0.5171], ["O", 0.7219, 0.4055, 0.6196], ["Si", 0.98, 0.3155, 0.4133], ["Al", 0.6241, 0.0423, 0.5097], ["O", 0.8952, 0.7757, 0.8413], ["O", 0.2177, 0.5099, 0.4796], ["O", 0.5101, 0.9212, 0.6715], ["O", 0.0884, 0.6722, 0.2631], ["O", 0.6516, 0.9976, 0.4531], ["Si", 0.8199, 0.7913, 0.4792], ["O", 0.6733, 0.552, 0.8288], ["Al", 0.2836, 0.2964, 0.8904], ["O", 0.6398, 0.4601, 0.6978], ["O", 0.5374, 0.1569, 0.7655], ["Si", 0.4207, 0.2196, 0.5911], ["O", 0.8311, 0.6268, 0.7526], ["O", 0.1472, 0.9062, 0.8695], ["O", 0.817, 0.4073, 0.7091], ["O", 0.3583, 0.4056, 0.4405], ["Si", 0.261, 0.4653, 0.433], ["Al", 0.0241, 0.9261, 0.5541], ["O", 0.6424, 0.2881, 0.2467], ["H", 0.669, 0.6316, 0.2321], ["H", 0.8918, 0.2017, 0.3281], ["H", 0.8664, 0.5092, 0.1959], ["H", 0.3537, 0.9869, 0.2341], ["H", 0.1539, 0.9435, 0.9003], ["H", 0.4506, 0.2591, 0.8918], ["H", 0.2868, 0.004, 0.8371], ["H", 0.8229, 0.1053, 0.8909]]}, "structure_after_r2scan": {"lattice_angstrom": [[12.271, 0.0, 0.0], [-6.135, 10.627, 0.0], [0.0, 0.0, 28.201]], "sites_fractional": [["Mo", 0.1799, 0.7326, 0.0524], ["Te", 0.8466, 0.3976, 0.9896], ["Te", 0.8476, 0.4016, 0.1163], ["Mo", 0.3456, 0.0652, 0.0537], ["Te", 0.0128, 0.7337, 0.9887], ["Te", 0.0129, 0.7321, 0.1161], ["Mo", 0.1773, 0.2304, 0.0527], ["Te", 0.8474, 0.902, 0.9889], ["Te", 0.8435, 0.8966, 0.1169], ["Mo", 0.3453, 0.5679, 0.0514], ["Te", 0.0089, 0.2329, 0.9912], ["Te", 0.013, 0.2325, 0.1174], ["Mo", 0.5128, 0.9004, 0.0528], ["Te", 0.1772, 0.5659, 0.9882], ["Te", 0.183, 0.5688, 0.117], ["Mo", 0.5134, 0.4, 0.051], ["Te", 0.1782, 0.063, 0.9901], ["Te", 0.1785, 0.0653, 0.1175], ["Mo", 0.679, 0.7333, 0.0512], ["Te", 0.3428, 0.3981, 0.9886], ["Te", 0.3464, 0.401, 0.1148], ["Mo", 0.8436, 0.065, 0.0542], ["Te", 0.5127, 0.7353, 0.9878], ["Te", 0.5127, 0.7321, 0.1156], ["Mo", 0.6806, 0.2322, 0.0543], ["Te", 0.3465, 0.9006, 0.9888], ["Te", 0.3453, 0.8978, 0.1168], ["Mo", 0.846, 0.5665, 0.0518], ["Te", 0.5151, 0.2298, 0.9901], ["Te", 0.5126, 0.2353, 0.1165], ["Mo", 0.0115, 0.8989, 0.0534], ["Te", 0.6807, 0.567, 0.9868], ["Te", 0.6792, 0.568, 0.1136], ["Mo", 0.0149, 0.402, 0.0541], ["Te", 0.6801, 0.0673, 0.9895], ["Te", 0.6773, 0.0644, 0.1182], ["O", 0.3821, 0.0941, 0.4763], ["O", 0.7157, 0.1476, 0.6925], ["O", 0.7421, 0.9415, 0.6979], ["O", 0.9256, 0.3476, 0.6345], ["O", 0.8262, 0.4979, 0.3035], ["Si", 0.4649, 0.3658, 0.4297], ["O", 0.67, 0.291, 0.3462], ["Al", 0.4348, 0.85, 0.7307], ["Si", 0.2236, 0.1753, 0.726], ["O", 0.0825, 0.0542, 0.7279], ["Al", 0.33, 0.7036, 0.3779], ["Al", 0.7019, 0.4455, 0.2586], ["O", 0.9379, 0.6113, 0.6494], ["O", 0.4742, 0.3378, 0.7982], ["Al", 0.3814, 0.0787, 0.4169], ["O", 0.7838, 0.6466, 0.4532], ["O", 0.7849, 0.4235, 0.5046], ["O", 0.4192, 0.2357, 0.3954], ["O", 0.9507, 0.0144, 0.5532], ["O", 0.71, 0.9794, 0.5465], ["O", 0.4368, 0.5104, 0.7627], ["O", 0.2665, 0.625, 0.3169], ["Al", 0.098, 0.791, 0.492], ["O", 0.8945, 0.9379, 0.3308], ["Si", 0.7573, 0.4819, 0.7332], ["O", 0.4783, 0.2764, 0.6435], ["O", 0.3944, 0.4941, 0.2707], ["Al", 0.624, 0.1885, 0.2967], ["Al", 0.6212, 0.3104, 0.5107], ["Si", 0.0362, 0.8907, 0.8363], ["O", 0.4458, 0.9388, 0.515], ["O", 0.5666, 0.4573, 0.3871], ["Al", 0.9193, 0.1815, 0.7752], ["Al", 0.9363, 0.6346, 0.267], ["O", 0.1306, 0.2146, 0.9004], ["O", 0.1606, 0.8622, 0.4389], ["Al", 0.7852, 0.6873, 0.7978], ["O", 0.3194, 0.1182, 0.7315], ["Al", 0.2238, 0.2716, 0.6201], ["O", 0.831, 0.5449, 0.2186], ["O", 0.5596, 0.4131, 0.2991], ["O", 0.2394, 0.2473, 0.6775], ["O", 0.6249, 0.7532, 0.606], ["Al", 0.8782, 0.2039, 0.6684], ["O", 0.3403, 0.4114, 0.8474], ["O", 0.6996, 0.3796, 0.7778], ["O", 0.957, 0.8169, 0.5018], ["O", 0.8163, 0.5034, 0.4025], ["O", 0.3435, 0.9149, 0.7458], ["O", 0.5991, 0.2936, 0.859], ["O", 0.9242, 0.3513, 0.368], ["O", 0.5897, 0.5238, 0.6207], ["Al", 0.1052, 0.5464, 0.4966], ["Al", 0.535, 0.1418, 0.836], ["Al", 0.5357, 0.8754, 0.2897], ["O", 0.6859, 0.8964, 0.2854], ["Si", 0.4732, 0.4292, 0.2574], ["O", 0.5311, 0.305, 0.5564], ["O", 0.6114, 0.5196, 0.2296], ["Al", 0.4047, 0.0015, 0.3285], ["O", 0.6825, 0.1972, 0.5111], ["O", 0.3146, 0.882, 0.2895], ["Si", 0.9003, 0.8074, 0.3307], ["O", 0.2742, 0.9903, 0.368], ["O", 0.4498, 0.7545, 0.2503], ["O", 0.8085, 0.0134, 0.7919], ["O", 0.6539, 0.7325, 0.7745], ["Si", 0.6084, 0.4117, 0.6428], ["O", 0.5591, 0.3661, 0.4675], ["Al", 0.8597, 0.3251, 0.5118], ["Si", 0.7887, 0.9806, 0.3234], ["Al", 0.8543, 0.5448, 0.4639], ["O", 0.3955, 0.0727, 0.5828], ["O", 0.8354, 0.8954, 0.444], ["O", 0.9842, 0.8203, 0.6013], ["O", 0.0307, 0.018, 0.8452], ["O", 0.8814, 0.8481, 0.7557], ["O", 0.3839, 0.0492, 0.2134], ["O", 0.3671, 0.2222, 0.9019], ["Al", 0.6213, 0.7959, 0.5489], ["O", 0.0069, 0.4519, 0.5448], ["Al", 0.8288, 0.4148, 0.3559], ["O", 0.7845, 0.2042, 0.7859], ["Al", 0.5475, 0.9315, 0.4008], ["O", 0.7743, 0.7004, 0.3562], ["O", 0.8645, 0.1031, 0.6222], ["Al", 0.5302, 0.3097, 0.3478], ["Si", 0.3855, 0.79, 0.4937], ["Al", 0.4517, 0.1897, 0.241], ["O", 0.4886, 0.0384, 0.3876], ["O", 0.335, 0.5739, 0.3986], ["O", 0.0258, 0.825, 0.3597], ["O", 0.5917, 0.9625, 0.7562], ["O", 0.7125, 0.9659, 0.3743], ["Si", 0.9333, 0.7411, 0.6493], ["O", 0.4039, 0.8054, 0.4346], ["Si", 0.384, 0.0547, 0.7607], ["O", 0.1404, 0.3352, 0.6], ["Al", 0.7665, 0.8884, 0.7519], ["O", 0.0218, 0.2263, 0.8217], ["Al", 0.6859, 0.0442, 0.8067], ["Al", 0.3398, 0.0066, 0.5283], ["Si", 0.6444, 0.6657, 0.643], ["Si", 0.373, 0.3862, 0.7947], ["O", 0.2911, 0.2146, 0.5825], ["O", 0.851, 0.1288, 0.3074], ["O", 0.3993, 0.2957, 0.2322], ["Al", 0.7248, 0.5816, 0.3953], ["O", 0.4574, 0.1648, 0.3068], ["O", 0.901, 0.1646, 0.4262], ["Si", 0.1562, 0.8508, 0.3831], ["O", 0.9101, 0.7574, 0.279], ["O", 0.4291, 0.7132, 0.7472], ["Si", 0.5176, 0.6517, 0.7438], ["Si", 0.0167, 0.1355, 0.8634], ["O", 0.472, 0.8263, 0.3503], ["O", 0.1255, 0.3529, 0.4073], ["O", 0.0976, 0.8936, 0.784], ["O", 0.8802, 0.0737, 0.8916], ["Si", 0.861, 0.0722, 0.5671], ["O", 0.9601, 0.3889, 0.4596], ["O", 0.0125, 0.6263, 0.4802], ["Si", 0.6142, 0.3988, 0.8203], ["Si", 0.6442, 0.9914, 0.6991], ["Al", 0.2081, 0.7271, 0.3009], ["O", 0.7149, 0.7547, 0.5171], ["O", 0.7906, 0.7164, 0.658], ["Al", 0.7078, 0.2471, 0.7437], ["O", 0.2336, 0.7186, 0.5049], ["O", 0.0274, 0.8306, 0.6915], ["Si", 0.0251, 0.9049, 0.7375], ["Al", 0.8649, 0.4492, 0.648], ["O", 0.2508, 0.2708, 0.7697], ["Al", 0.7931, 0.0069, 0.4297], ["O", 0.559, 0.03, 0.2967], ["O", 0.1954, 0.744, 0.3667], ["Al", 0.0139, 0.3453, 0.5844], ["O", 0.5635, 0.6535, 0.6901], ["O", 0.1712, 0.9169, 0.5336], ["O", 0.3669, 0.0578, 0.8209], ["O", 0.9039, 0.2152, 0.5432], ["O", 0.5947, 0.0483, 0.8513], ["O", 0.9629, 0.2217, 0.7179], ["Al", 0.3677, 0.6161, 0.2776], ["O", 0.4799, 0.7529, 0.5187], ["O", 0.7219, 0.3978, 0.6208], ["Si", 0.9782, 0.3123, 0.4146], ["Al", 0.6186, 0.032, 0.5101], ["O", 0.9001, 0.7691, 0.8418], ["O", 0.2147, 0.4996, 0.4799], ["O", 0.5096, 0.911, 0.6751], ["O", 0.0801, 0.6522, 0.2662], ["O", 0.6472, 0.9871, 0.4539], ["Si", 0.82, 0.7854, 0.479], ["O", 0.6776, 0.5453, 0.8293], ["Al", 0.2881, 0.3023, 0.8916], ["O", 0.6408, 0.4527, 0.6992], ["O", 0.5402, 0.1491, 0.767], ["Si", 0.4214, 0.2129, 0.5916], ["O", 0.8346, 0.6186, 0.7532], ["O", 0.1534, 0.9039, 0.8701], ["O", 0.8174, 0.3983, 0.7097], ["O", 0.3519, 0.3932, 0.4405], ["Si", 0.2579, 0.4559, 0.4329], ["Al", 0.0219, 0.9164, 0.5538], ["O", 0.6313, 0.2793, 0.2458], ["H", 0.6355, 0.5776, 0.2031], ["H", 0.8986, 0.1967, 0.3294], ["H", 0.8576, 0.5084, 0.1936], ["H", 0.3483, 0.9732, 0.2326], ["H", 0.165, 0.9499, 0.8993], ["H", 0.4546, 0.2615, 0.892], ["H", 0.2888, 0.9987, 0.8388], ["H", 0.8553, 0.1329, 0.9015]]}, "definitions": "The barrier for holes is the channel's valence edge less the insulator's, and that for electrons is the insulator's conduction edge less the channel's. By our own rule, the glass's valence edge passes over one filled level for every 20 anions, which in oxides usually puts it 0.2 to 0.7 eV under the highest, and with nitrogen can put it further. Its conduction edge passes over up to as many empty levels that are spread over fewer than ten atoms.", "run_times": ["r²SCAN and HSE06 on the channel in our DFT code, 2 runs (3 to 12 atoms): 17 to 235 s each on 16 vCPUs (AMD EPYC, Intel Xeon).", "melt, quench and vibrations of the glass with PET-MAD, 6 runs (116 atoms): 2,317 to 2,415 s each on 4 vCPUs (AMD EPYC).", "r²SCAN relaxation of the glass in our DFT code, 6 runs (116 atoms): 118 to 211 s each on 16 vCPUs (AMD EPYC, Intel Xeon).", "levels of the glass in our DFT code, once with HSE06 and twice with dielectric-dependent PBE0, 6 runs (116 atoms): 167 to 314 s each on 16 vCPUs (AMD EPYC, Intel Xeon).", "melt and quench of the film with PET-MAD, 16 runs (174 atoms): 2,805 to 3,688 s each on 4 vCPUs (AMD EPYC).", "relaxation of the sheet on the film with PET-MAD and D3, 16 runs (210 atoms): 420 to 1,103 s each on 4 vCPUs (AMD EPYC, Intel Xeon).", "r²SCAN+rVV10 relaxation of the stack in our DFT code, 16 runs (210 atoms): 87 to 347 s each on 16 vCPUs (AMD EPYC, Intel Xeon)."]}